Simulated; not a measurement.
{"formula": "HfTi3Ru4", "space_group": "Pmmm", "property": "relaxed structure and formation energy", "method": {"name": "r²SCAN", "program": "dft", "known_error": "On alloys and other crystals with few anions or none in our tests, it missed measured formation enthalpies by 0.05 eV per atom and volumes by 1.5% on average. Its competing phases and elements may have used any of our builds. Put on one zero, their energies agreed within 0.13 meV per atom in nine of ten, but about one magnetic run in fifty ended in another state."}, "notes": ["A learned potential took the relaxation's first steps, and DFT finished it. No distortion of lower symmetry was looked for, except any that an order of spins or orbitals brings, so the crystal may be unstable against one.", "The values with spin–orbit coupling rest on a further run, with no atom moved. All the others leave it out.", "The hull is built from a list of measured and predicted phases of these elements, in the same method. Most of those were relaxed by a learned potential and then loosely by DFT, which in a few left the potential's cell as it was.", "In our tests the cohesive energies of 22 transition metals missed by 0.4 eV per atom on average, and a compound carries its elements' errors in proportion.", "The states at the Fermi level are averaged over about 0.1 eV.", "A label such as Ti1 counts that element's sites, in the structure's order.", "The formation energy is relative to hcp Hf, ω-Ti (lower in r²SCAN than its usual form) and hcp Ru.", "Our list of phases has no other structure of this formula, so none was compared."], "structure": {"cell": {"a": 3.113, "b": 4.405, "c": 8.784}, "sites": [["Hf", "1a", 0, 0, 0], ["Ti", "1c", 0, 0, 0.5], ["Ti", "2r", 0, 0.5, 0.2556], ["Ru", "1f", 0.5, 0.5, 0], ["Ru", "1h", 0.5, 0.5, 0.5], ["Ru", "2s", 0.5, 0, 0.2581]], "relaxed_in": "r²SCAN", "before_relaxation": {"source": "a calculated one from the Alexandria database", "space_group": "Pmmm", "cell": {"a": 3.124, "b": 4.426, "c": 8.831}, "sites": [["Hf", "1a", 0, 0, 0], ["Ti", "1c", 0, 0, 0.5], ["Ti", "2r", 0, 0.5, 0.2559], ["Ru", "1f", 0.5, 0.5, 0], ["Ru", "1h", 0.5, 0.5, 0.5], ["Ru", "2s", 0.5, 0, 0.2579]]}}, "values": {"formation_energy_eV_per_atom": -0.819, "energy_above_hull_meV_per_atom": 26, "cohesive_energy_eV_per_atom": 6.52, "band_gap_eV": 0.0, "states_at_fermi_level_per_eV_per_atom": 0.23, "unenhanced_sommerfeld_coefficient_mJ_per_K2_per_mol_of_atoms": 0.54, "density_g_per_cm3": 10.01, "volume_Å3_per_atom": 15.06, "magnetic_order": "none", "formation_energy_with_spin_orbit_eV_per_atom": -0.82, "band_gap_with_spin_orbit_eV": 0.0, "states_at_fermi_level_with_spin_orbit_per_eV_per_atom": 0.23, "dimensions_of_bonding": 3, "is_polar": false, "nearest_neighbours_Å": {"Ti–Ru": 2.63, "Hf–Ru": 2.7}, "neighbours": {"Hf": "8 Ru (4 at 2.70 and 4 at 2.75 Å), 2 Hf at 3.11 Å and 4 Ti at 3.15 Å", "Ti1": "8 Ru (4 at 2.63 and 4 at 2.70 Å) and 6 Ti (4 at 3.08 and 2 at 3.11 Å)", "Ti2": "8 Ru (2 at 2.65, 4 at 2.70 and 2 at 2.73 Å), 4 Ti (2 at 3.08 and 2 at 3.11 Å) and 2 Hf at 3.15 Å", "Ru1": "4 Hf at 2.70 Å, 4 Ti at 2.73 Å and 6 Ru (2 at 3.11 and 4 at 3.16 Å)", "Ru2": "8 Ti (4 at 2.65 and 4 at 2.70 Å) and 6 Ru (4 at 3.06 and 2 at 3.11 Å)", "Ru3": "6 Ti (2 at 2.63 and 4 at 2.70 Å), 2 Hf at 2.75 Å and 6 Ru (2 at 3.06, 2 at 3.11 and 2 at 3.16 Å)"}, "lowest_mixture_of_other_formulas": [{"formula": "TiRu", "space_group": "Pm-3m", "share_of_atoms": 0.75, "formation_energy_eV_per_atom": -0.839, "structure_is_from": "the Materials Project"}, {"formula": "HfRu", "space_group": "Pm-3m", "share_of_atoms": 0.25, "formation_energy_eV_per_atom": -0.864, "structure_is_from": "the Materials Project"}], "energy_above_that_mixture_meV_per_atom": 26}, "notes_on_the_results": {"notes": ["No lower state came from starting with parallel spins.", "Its electrons could fill whole bands, but these overlap the next by at least 1.74 eV."]}, "run_times": {"relaxation_and_ground_state": ["The learned potential PET-MAD, first guess at the structure, which DFT may not use (8 atoms): 12 s on 4 vCPUs (AMD EPYC).", "r²SCAN single point, 5 runs (8 atoms): from 12 s (252 k-points, light settings) to 20 s (704 k-points) on 4 vCPUs (AMD EPYC), summing to 84 s.", "r²SCAN relaxation (8 atoms, 288 k-points, 5 steps): 10 s on 16 vCPUs (AMD EPYC).", "r²SCAN single point with band energies (8 atoms, 378 k-points, bands at 318 k-points): 10 s on 16 vCPUs (AMD EPYC).", "r²SCAN single point with density of states (8 atoms, 180 k-points, 1,440-point k-mesh for the density of states): 12 s on 16 vCPUs (AMD EPYC).", "r²SCAN+SOC single point with density of states (8 atoms, 180 k-points, 1,440-point k-mesh for the density of states): 23 s on 16 vCPUs (AMD EPYC).", "Together these used 21 vCPU-minutes."]}}